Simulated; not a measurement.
{"formula": "K3CeBi2Se6", "space_group": "C2/m", "property": "electric field gradients and quadrupole couplings", "method": {"name": "r²SCAN+rVV10", "program": "dft", "known_error": "In our tests on 74 crystals, none a known magnet or with a U, 83 quadrupole couplings lay typically 10% from the measured ones, but small ones can be far off, and in four salts with nearly degenerate d orbitals Fe's Mössbauer splittings were mostly 1.6 to 3 times too large."}, "notes": ["The gradients are for atoms at rest. Vzz is the tensor's principal value of largest size. A coupling is the size of eQVzz/h, for the isotope's tabulated quadrupole moment Q (Stone, IAEA, INDC(NDS)-0833, 2021, and for Bi arXiv:2503.19488). A site's number counts its element's sites in the structure's order. The gradients are calculated with harder PAW data than usual, which can change the gradients at elements other than Bi by about a tenth.", "Spin–orbit coupling is left out, which can move the gradients at and beside Ce and Bi. In our tests it moved some heavy elements' by next to nothing, and Bi's in Bi₂Se₃ by over half.", "The gradients are those of the magnetic state, whose order, uneven filling of the orbitals or slight distortion can give a site a gradient or an asymmetry that the structure's symmetry forbids. Where it makes a site's atoms differ, the largest is given. An NQR line leaves out the hyperfine field of that order, which would split it.", "The remaining notes are on the crystal's structure and ground state.", "r²SCAN leaves the 4f electron of trivalent Ce at the Fermi level, which can make an insulator a metal. A partly filled 4f shell has several states in r²SCAN, and a calculation can end in one that is up to 0.1 eV per atom above the lowest.", "The ground state's two gaps alone don't show whether spin–orbit coupling has inverted the bands.", "With spin–orbit coupling a gap in r²SCAN+rVV10 is usually too narrow, unless the bands are inverted, so it needn't be nearer the real one than the gap without.", "r²SCAN+rVV10 can choose the wrong magnetic order, or give one to a crystal that really has none."], "caution": "The crystal's structure or ground state is in some doubt; see the notes after the results.", "structure": {"cell": {"a": 7.444, "b": 12.894, "c": 7.985, "beta": 108.11}, "sites": [["K", "2a", 0, 0, 0], ["K", "4g", 0, 0.3328, 0], ["Ce", "2d", 0, 0.5, 0.5], ["Bi", "4h", 0, 0.1666, 0.5], ["Se", "4i", 0.2355, 0, 0.7156], ["Se", "8j", 0.2399, 0.3318, 0.7152]], "relaxed_in": "r²SCAN+rVV10", "starting_structure": "a calculated one from the Alexandria database"}, "values": {"sites": {"K1": {"Vzz_1e21_V_per_m2": -1.24, "asymmetry": 0.17, "isotope": "39K", "quadrupole_coupling_size_MHz": 1.8, "highest_NQR_line_MHz": 0.906}, "K2": {"Vzz_1e21_V_per_m2": -1.16, "asymmetry": 0.15, "isotope": "39K", "quadrupole_coupling_size_MHz": 1.69, "highest_NQR_line_MHz": 0.847}, "Ce": {"Vzz_1e21_V_per_m2": null}, "Bi": {"Vzz_1e21_V_per_m2": -2.51, "asymmetry": 0.02, "Vzz_axis": "at 56° to its shortest bond (to Se)", "isotope": "209Bi", "quadrupole_coupling_size_MHz": 25.7, "highest_NQR_line_MHz": 4.28}, "Se1": {"Vzz_1e21_V_per_m2": -14.6, "asymmetry": 0.11}, "Se2": {"Vzz_1e21_V_per_m2": -14.6, "asymmetry": 0.12}}}, "ground_state": {"method": "r²SCAN+rVV10", "program": "dft", "energy_above_hull_meV_per_atom": 0, "magnetic_order": "ferromagnetic", "kind_of_order_is_decided_in_this_method": false}, "notes_on_the_results": {"notes": ["In 10²¹ V/m², Vzz comes out as +3.45 (asymmetry 0.02) at Ce. That isn't given as a value, since the f shell may be partly filled, and this calculation can't be relied on for which of its orbitals are filled.", "The remaining notes are on the crystal's structure and ground state.", "The magnetic order is undecided, since the states that were compared may fill their orbitals differently.", "Beside the open 4f shell of trivalent Ce, the gap in r²SCAN+rVV10 usually opens at the 4f levels, and one of this size was typically a third of HSE06's in our tests."]}, "run_times": {"this_property": ["r²SCAN+rVV10 single point with electric field gradients (12 atoms, 5×5×5 k-mesh, spin-polarised, 800 eV cutoff): 87 s on 16 vCPUs (AMD EPYC).", "r²SCAN+rVV10 single point (12 atoms, 5×5×5 k-mesh, spin-polarised): 5.7 min on 16 vCPUs (AMD EPYC).", "Together these used 1.9 vCPU-hours."]}}